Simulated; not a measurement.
{"formula": "Na2MgAlF7", "space_group": "Imma", "property": "Seebeck coefficient against doping and temperature", "of": {"carriers": "electrons"}, "method": {"name": "Boltzmann equation at a constant relaxation time, on HSE06's bands with spin–orbit coupling, as our own script fitted them to its levels and r²SCAN's", "program": "The DFT code and BoltzTraP2 26.3.1", "known_error": "In our only tests with gaps over 1 eV in r²SCAN, on three oxides and TiCoSb, whose gaps reach 2.2 eV, it fell short of all 14 measured coefficients, typically by a third."}, "notes": ["BoltzTraP2 interpolated the bands from 88 k-points that symmetry leaves distinct, and misses further points near the edges by about 3 meV.", "Each mass is that of one parabolic band with as many electrons and the same conductivity or Seebeck coefficient.", "The values without an axis are for grains of all orientations side by side.", "While one sign of carrier conducts, the coefficient depends on how the relaxation time changes with energy, and not on its length. The second set of values has scattering in proportion to the density of states, which in doped crystals missed measurements by more, nearly always falling short, and sometimes had the wrong sign.", "The highest power factor is sought among the dopings of 10¹⁷ to 10²¹ per cm³ that give the coefficient the carriers' own sign, and leave the Fermi level within 0.5 eV of the gap.", "Doping only moves the Fermi level in the static crystal's bands, which is crude at 10²¹ per cm³. Phonon drag and polarons are left out, and whether the crystal can be so doped or so heated isn't calculated.", "The remaining notes are on the crystal's structure and ground state.", "The gap of a halide in r²SCAN is typically 25 to 35% too narrow, by our tests."], "caution": "Some of these results are doubtful; see the notes after them.", "values": {"net_doping_per_cm3": [1e+18, 1e+19, 1e+20, 1e+21], "seebeck_coefficient_microvolt_per_K": {"300 K": [-422, -230, -77, null], "600 K": [-512, -315, -137, null], "900 K": [-565, -368, -181, null]}, "seebeck_coefficient_with_scattering_by_density_of_states_microvolt_per_K": {"300 K": [-373, -187, -53, null], "600 K": [-465, -270, -102, null], "900 K": [-517, -321, -140, null]}, "seebeck_coefficient_by_axis_microvolt_per_K": {"a": {"300 K": [-422, -230, -77, null], "600 K": [-512, -316, -138, null], "900 K": [-565, -368, -181, null]}, "b": {"300 K": [-422, -230, -77, null], "600 K": [-512, -315, -137, null], "900 K": [-564, -367, -180, null]}, "c": {"300 K": [-422, -229, -77, null], "600 K": [-512, -315, -137, null], "900 K": [-565, -368, -181, null]}}, "conductivity_over_relaxation_time_1e18_per_ohm_m_s": {"300 K": [0.049, 0.49, 4.8, null], "600 K": [0.048, 0.48, 4.7, null], "900 K": [0.047, 0.47, 4.7, null]}, "conductivity_over_relaxation_time_by_axis_1e18_per_ohm_m_s": {"a": {"300 K": [0.048, 0.48, 4.7, null], "600 K": [0.048, 0.48, 4.7, null], "900 K": [0.047, 0.47, 4.7, null]}, "b": {"300 K": [0.049, 0.49, 4.8, null], "600 K": [0.048, 0.48, 4.7, null], "900 K": [0.047, 0.47, 4.7, null]}, "c": {"300 K": [0.049, 0.49, 4.8, null], "600 K": [0.048, 0.48, 4.8, null], "900 K": [0.048, 0.48, 4.7, null]}}, "fermi_level_above_the_conduction_band_bottom_eV": {"300 K": [-0.06, 0.01, 0.13, null], "600 K": [-0.18, -0.05, 0.12, null], "900 K": [-0.31, -0.13, 0.09, null]}, "conductivity_mass_in_electron_masses": {"300 K": [0.58, 0.58, 0.59, null], "600 K": [0.59, 0.59, 0.6, null], "900 K": [0.59, 0.6, 0.6, null]}, "seebeck_mass_in_electron_masses": {"300 K": [0.57, 0.57, 0.58, null], "600 K": [0.58, 0.58, 0.58, null], "900 K": [0.58, 0.58, 0.58, null]}, "highest_power_factor_over_relaxation_time_1e10_W_per_m_K2_s": {"300 K": 3.2, "600 K": 8.9, "900 K": 16}, "doping_at_that_power_factor_per_cm3": {"300 K": 4e+19, "600 K": 1e+20, "900 K": 2e+20}, "seebeck_coefficient_at_that_power_factor_microvolt_per_K": {"300 K": -131, "600 K": -130, "900 K": -132}, "gap_of_these_bands_eV": 9.19}, "structure": {"cell": {"a": 7.027, "b": 9.977, "c": 7.299}, "sites": [["Na", "4a", 0, 0, 0], ["Na", "4c", 0.25, 0.25, 0.25], ["Mg", "4d", 0.25, 0.25, 0.75], ["Al", "4b", 0, 0, 0.5], ["F", "4e", 0, 0.25, 0.8638], ["F", "8h", 0, 0.0867, 0.2784], ["F", "16j", 0.186, 0.1125, 0.569]], "relaxed_in": "r²SCAN", "starting_structure": "a measured one from the Crystallography Open Database"}, "ground_state": {"method": "r²SCAN", "program": "dft", "energy_above_hull_meV_per_atom": 0, "magnetic_order": "none"}, "notes_on_the_results": {"notes": ["The bands are r²SCAN's, corrected by a fit to HSE06's own levels at 36 k-points. Near the edges the fit misses a point that is left out of it by about 3 meV, on average.", "The bands have a gap of 9.19 eV, against a gap of 7.84 eV in r²SCAN with spin–orbit coupling.", "Within 0.3 eV of their bottom, the conduction bands have minima at Γ (one valley).", "A null Seebeck coefficient at one doping is where the Fermi level would lie over 0.5 eV beyond the gap, which wasn't calculated."]}, "run_times": {"this_property": ["r²SCAN+SOC single point with band energies, 4 runs (22 atoms, 48 k-points): from 10 s (bands at 6 k-points) to 33 s (bands at 69 k-points) on 16 vCPUs (AMD EPYC), summing to 79 s.", "Gaussian-process model of a hybrid's correction to the bands, 3 runs: 1 to 2 s each on 4 vCPUs (Intel Xeon), summing to 4 s.", "HSE06+SOC single point with band energies, 3 runs (22 atoms, 16 k-points, light settings): from 80 s (bands at 9 k-points) to 93 s (bands at 12 k-points) on 16 vCPUs (AMD EPYC), summing to 4.3 min.", "BoltzTraP2, band interpolation and Boltzmann transport (22 atoms, 23 bands, 88 irreducible k-points): 9 s on 4 vCPUs (Intel Xeon).", "BoltzTraP2, band interpolation and search for valleys (22 atoms, 23 bands, 88 irreducible k-points): 3 s on 4 vCPUs (Intel Xeon).", "Together these used 91 vCPU-minutes."]}}